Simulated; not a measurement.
{"formula": "CaZnBi", "space_group": "C2/m", "property": "orbital make-up of the electronic states", "method": {"name": "r²SCAN+rVV10, with Löwdin's projections of the states", "program": "our DFT code", "known_error": "In our tests on 61 crystals, our DFT code and VASP agreed within 0.05 eV on a centre and 1 point on a share nine times in ten, but another choice of orbitals often changes a share by 10 to 60% of itself, and typically moves a centre by 0.1 eV, or by 0.3 for an early metal's d and 0.7 for a metal's p."}, "notes": ["Our DFT code projects the states on free atoms' orbitals, made orthogonal by Löwdin's method, and our own script averages over energy, so counts and shares are approximate.", "A shell's centre is the mean energy of the middle 80% of its filled states, over all its element's atoms, and its marks are the means around their 10% and 90% points. Its count includes its share of the bonds, so a formally empty shell has one too.", "In our tests against measurement (in arXiv:1505.05245 and arXiv:2007.11150), r²SCAN put the d states of Zn and Cd 1.6 to 3.2 eV too high.", "Energies are from the Fermi level, and states are counted down to −17 eV. A shell may have gaps between its marks, so its centre is a mean and needn't be a level. Weight in a distant band can pull a mark far out, and the centre too.", "Densities of states are of both spins, and are converged to about 5%, except beside narrow peaks and in dips. Those at the Fermi level are averaged over about 0.1 eV, so beside a steep edge they take in its tail.", "The empty d shell of Ca is projected on for the shares, and not for the counts.", "The d shell of Ca is wide enough to take in part of the neighbours' states, so its weight at the Fermi level can be too high.", "These states are calculated without spin–orbit coupling, which would split Bi 6p."], "caution": "Some of these results are doubtful; see the notes after them.", "values": {"filled_shells": {"Zn 3d": {"electrons_per_atom": 10.0, "centre_eV": -7.94, "lower_mark_eV": -8.2, "upper_mark_eV": -7.7}, "Bi 6s": {"electrons_per_atom": 1.9, "centre_eV": -11.46, "lower_mark_eV": -11.9, "upper_mark_eV": -8.5}, "Bi 6p": {"electrons_per_atom": 4.7, "centre_eV": -2.7, "lower_mark_eV": -5.1, "upper_mark_eV": -1.3}}, "states_at_the_fermi_level_per_eV_per_atom": 0.025, "mean_states_per_eV_per_atom_in_ranges_from_the_fermi_level": {"−1.5 to 0 eV": 0.22, "−0.3 to 0 eV": 0.029, "0 to 0.3 eV": 0.065, "0 to 1.5 eV": 0.47}, "shares_at_the_fermi_level_percent": {"Ca 3d": 28, "Bi 6p": 27, "Bi 6s": 5, "Zn 3d": 1, "the rest": 40}, "states_at_the_fermi_level_per_eV_per_atom_of_its_element": {"Ca 3d": 0.021, "Zn 3d": 0.001, "Bi 6s": 0.004, "Bi 6p": 0.02}}, "structure": {"cell": {"a": 10.788, "b": 4.613, "c": 6.736, "beta": 99.04}, "sites": [["Ca", "4i", 0.1196, 0, 0.2488], ["Zn", "4i", 0.3993, 0, 0.0687], ["Bi", "4i", 0.172, 0, 0.737]], "relaxed_in": "r²SCAN+rVV10", "starting_structure": "a calculated one from the Alexandria database"}, "ground_state": {"method": "r²SCAN+rVV10", "program": "our DFT code", "energy_above_hull_meV_per_atom": 90, "magnetic_order": "none"}, "notes_on_the_results": {"notes": ["Within 1.5 eV of the Fermi level the density of states, per eV and atom and averaged over about 0.1 eV, is highest (0.81) at +1.10 eV. Within 1.5 eV of the Fermi level it is lowest (0.018) at −0.05 eV.", "The rest of the states lies in shells that aren't named, such as most elements' outer s, or in no orbital, as between the atoms. At the Fermi level it is so large that the named shells are a poor description. Most metals' empty p shells aren't projected on, so their neighbours' counts and shares take in part of that weight.", "The remaining notes are on the crystal's structure and ground state.", "The ground state's bands, in r²SCAN+rVV10, touch or overlap only slightly, and that functional can close a real gap.", "Spin–orbit coupling takes the ground state's density of states at the Fermi level from 0.03 to 0.05 per eV per atom."]}, "run_times": {"this_property": ["Our DFT code, r²SCAN+rVV10 single point with density of states, 2 runs (6 atoms, 486 k-points, 2,560-point k-mesh for the density of states): 27 to 33 s each on 16 vCPUs (AMD EPYC).", "Of these, the runs added for the analysis of the shells (methods run: r²SCAN+rVV10) used 8.8 vCPU-minutes.", "Of these, the runs added for the analysis of the Fermi level (methods run: r²SCAN+rVV10) used 7.2 vCPU-minutes.", "A calculation may also rest on runs that weren't added for it."]}}